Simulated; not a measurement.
{"material": "amorphous SiO₂/largely crystalline HfO₂ with an oxide layer of 75% W and 25% Ce", "family": "dipole layers between amorphous silica and largely crystalline hafnia", "design": {"dopant": "W", "codopant": "Ce", "share": 25}, "added_cations_1e14_per_cm2": {"Ce": 1.81, "W": 5.44}, "method": "Learned potentials made this structure. NEP89 quenched the two films, and PET-MAD relaxed them, and then, with every mass set to 25 u, melted the middle of the stack at 5000 K, held it at 3200 K for 4.5 ps, cooled it to 1400 K in 9 ps and then to 100 K, and relaxed it. r²SCAN at 500 eV (PAW, Γ point, dipole correction) then relaxed it for up to 12 steps, towards 0.12 eV/Å. Atoms tagged 0 stayed where the potentials put them, and those tagged 2 moved as one body. The undoped stacks' and crystalline oxides' values were calculated beforehand in the DFT code, with the same PAW files. A threshold shift is the vacuum step of a blank, which is the same stack with a layer of HfO₂, less this stack's.", "check_against_measurements": "This method missed its check: for six elements, differences between mean shifts were 0.32 V off, where 0.25 was allowed and predicting no change gives 0.44. That supports a large change's direction, and not its size. The other quantities are unchecked. No measured shift was compared for Ce. No measured shift was compared for W.", "limits": "There is no silicon channel, gate metal or fixed charge, and the layer was put at the interface by hand. The potentials have no explicit long-range electrostatics. PET-MAD's energies favour large dipoles more than r²SCAN's do, so it probably exaggerates differences between layers. The slab's free faces can set its gap. The melt's height is fixed by an assumed volume for each oxide, which the added thickness mostly repeats.", "note": "This is one small glass. Its step scatters from glass to glass by 0.6 to 1.2 V, depending on the layer, so only the mean of many is a prediction. A state's shares are as the DFT code divides it among the atoms, and another division would give other shares.", "zero_of_the_shifts": "The blank only adds HfO₂ to HfO₂, which should shift nothing, yet its vacuum step lies 0.26 ± 0.05 V from that of the stack with no layer, for an unknown cause. So the zero of these shifts is unsure by about that much, and those from the blank were mostly more negative than the measured ones.", "threshold_shift_of_all_cells_V": {"mean": -0.38, "standard_error": 0.066, "cells": 123, "mean_from_the_stack_with_no_layer": -0.108}, "r2SCAN": {"vacuum_step_hafnia_less_silica_eV": -0.856, "slab_gap_eV": 1.342, "highest_filled_state_shares": {"Si": 0.0, "O": 0.95, "Hf": 0.04, "W": 0.01, "Ce": 0.0}, "lowest_empty_state_shares": {"Si": 0.0, "O": 0.04, "Hf": 0.0, "W": 0.0, "Ce": 0.95}, "threshold_shift_V": -0.939, "largest_force_left_eV_per_angstrom": 0.11, "dopants": {"Ce": {"effective_coordination_number": 4.85, "oxygen_bond_angstrom": 2.216, "share_of_its_oxygens_on_Si": 0.42, "share_of_its_oxygens_on_Hf": 0.17}, "W": {"effective_coordination_number": 4.46, "oxygen_bond_angstrom": 1.831, "share_of_its_oxygens_on_Si": 0.11, "share_of_its_oxygens_on_Hf": 0.59}}, "Si_O_Si_bridges": 42, "oxygens_on_one_Si": 11, "O_O_bonds": 0}, "structure_from_the_learned_potentials": {"cell_angstrom": [10.5, 10.5, 30.0], "elements": "Si O O Si O O Si O O O O O O O O O O O Si Si O Si O O O O Si Si O O Si O O Si Si O Si O Si Si O O O O Si Si O O O O O O O Si Si O O O Si Si Si O O Si O O O Si O O O Si O O O O Hf O O O O Hf O O O O Hf O O O O O O Hf O Hf O O Hf O O O O Hf Hf Hf Hf Hf O Hf Hf Hf Hf O Hf Hf Hf O Hf O O O O Hf O Hf O O O O O O O O O O Hf O O Hf O Hf O O O O O W O W W O O O O O O W O O O O O O O O O Ce Ce O O O W W", "tags": "001001101000110110010000100110111011001001111000011011011100100101110101111211211112112222121222212212221121211121221122111221112212122211222112111111111111111111111111111111", "positions_angstrom": [[9.808, 4.388, 5.823], [6.827, 3.411, 7.617], [0.296, 5.378, 14.175], [0.954, 9.727, 6.27], [6.502, 7.398, 5.274], [4.852, 6.617, 9.715], [2.926, 4.469, 8.967], [2.878, 5.903, 8.179], [8.634, 7.488, 9.623], [0.759, 0.532, 5.285], [5.803, 4.938, 5.826], [9.678, 7.114, 7.278], [3.318, 5.149, 14.194], [4.992, 5.729, 12.224], [9.866, 4.404, 7.438], [3.033, 8.348, 8.946], [0.477, 2.163, 11.424], [4.779, 7.23, 7.112], [6.358, 0.833, 6.258], [9.555, 2.907, 11.309], [8.28, 4.0, 5.429], [10.03, 7.358, 5.715], [0.396, 3.266, 5.33], [7.738, 0.859, 7.157], [6.176, 2.369, 10.005], [0.888, 8.255, 5.589], [6.811, 3.658, 6.02], [10.029, 7.026, 10.39], [2.602, 9.772, 10.985], [4.859, 0.7, 6.974], [10.479, 4.265, 8.903], [2.87, 7.177, 11.341], [7.839, 3.405, 14.781], [3.263, 0.778, 7.409], [5.74, 3.117, 8.751], [3.233, 4.714, 10.54], [3.914, 7.117, 8.455], [10.159, 9.804, 7.292], [7.449, 4.941, 14.906], [6.037, 6.415, 6.47], [4.265, 3.652, 8.436], [1.76, 2.725, 13.64], [5.162, 0.031, 10.673], [1.521, 3.723, 8.784], [4.006, 6.062, 11.012], [0.844, 1.93, 6.135], [7.196, 6.24, 7.628], [6.655, 10.052, 5.277], [10.175, 5.834, 5.148], [3.045, 1.571, 11.648], [0.07, 5.686, 9.67], [2.39, 1.992, 6.698], [0.664, 8.162, 10.206], [3.618, 0.478, 10.57], [7.415, 8.677, 5.672], [4.62, 7.462, 14.054], [9.474, 3.335, 9.741], [3.275, 0.948, 9.019], [9.21, 0.554, 7.804], [8.287, 7.394, 8.046], [1.619, 1.653, 12.455], [6.299, 2.237, 5.414], [8.869, 8.301, 5.027], [2.249, 8.353, 10.39], [10.222, 1.77, 7.335], [5.882, 5.215, 14.68], [8.285, 2.033, 11.76], [4.685, 5.836, 13.818], [7.6, 8.695, 7.314], [8.79, 0.35, 9.357], [2.43, 9.941, 6.938], [9.65, 5.584, 13.058], [6.393, 5.675, 21.289], [8.064, 4.025, 19.754], [5.216, 9.219, 17.877], [6.257, 9.048, 24.962], [7.878, 1.912, 16.074], [0.419, 0.248, 18.998], [2.759, 9.051, 24.963], [9.887, 0.081, 21.366], [9.916, 5.469, 21.352], [9.143, 9.739, 19.614], [6.126, 2.778, 21.136], [4.504, 6.646, 22.959], [0.423, 0.16, 15.583], [8.891, 9.194, 17.691], [4.502, 2.648, 24.535], [9.755, 6.61, 24.92], [1.006, 9.37, 23.15], [2.756, 3.796, 24.973], [3.441, 5.729, 18.6], [6.253, 1.355, 24.906], [5.875, 0.109, 21.363], [2.756, 10.485, 23.43], [0.998, 1.4, 22.95], [6.258, 10.486, 23.433], [4.502, 1.395, 22.95], [9.517, 4.232, 12.214], [9.757, 10.49, 23.436], [9.757, 9.053, 24.968], [8.529, 0.56, 14.713], [4.507, 9.368, 23.144], [8.006, 1.399, 22.954], [4.507, 7.902, 24.54], [1.097, 1.064, 20.782], [7.993, 2.213, 20.917], [1.003, 2.648, 24.54], [0.806, 1.22, 17.15], [6.25, 3.796, 24.963], [0.988, 6.966, 20.798], [8.18, 6.602, 20.749], [1.039, 4.018, 20.678], [8.008, 7.902, 24.541], [9.483, 2.006, 17.109], [6.254, 5.236, 23.439], [2.754, 5.237, 23.446], [4.528, 5.757, 20.455], [2.43, 2.673, 21.293], [1.006, 7.904, 24.545], [9.754, 1.357, 24.911], [4.151, 2.981, 17.157], [3.979, 3.682, 19.654], [7.026, 3.308, 17.384], [9.756, 5.24, 23.446], [8.009, 6.648, 22.958], [1.743, 4.226, 14.884], [0.478, 7.133, 17.015], [5.87, 5.48, 18.737], [8.007, 4.122, 23.153], [8.01, 9.371, 23.148], [1.582, 2.833, 18.938], [2.756, 6.609, 24.916], [2.597, 5.506, 21.335], [2.752, 1.354, 24.901], [1.005, 4.123, 23.158], [6.259, 6.606, 24.911], [5.596, 9.284, 19.95], [9.803, 7.982, 20.61], [4.501, 4.119, 23.148], [8.004, 2.65, 24.54], [9.753, 3.799, 24.972], [4.38, 1.871, 20.919], [2.816, 0.16, 21.254], [1.002, 6.651, 22.962], [4.742, 0.83, 19.138], [8.274, 5.899, 13.887], [1.005, 0.257, 13.071], [5.586, 8.959, 14.499], [7.894, 0.788, 19.605], [2.934, 3.843, 18.017], [2.124, 6.958, 17.775], [2.854, 0.474, 17.228], [1.948, 7.966, 19.33], [3.101, 7.897, 16.753], [8.471, 6.353, 18.689], [7.842, 5.528, 16.405], [6.092, 1.073, 16.583], [9.932, 10.143, 13.955], [7.381, 8.44, 20.151], [4.545, 7.705, 20.312], [4.502, 10.054, 15.381], [9.858, 8.447, 14.506], [0.942, 5.558, 19.355], [1.695, 2.904, 16.458], [10.106, 2.67, 20.886], [9.806, 6.783, 11.968], [9.012, 9.962, 12.398], [7.326, 0.387, 10.98], [8.981, 7.634, 16.461], [6.92, 8.432, 15.509], [6.226, 9.765, 13.095], [2.184, 5.187, 16.78], [7.402, 4.812, 18.265], [4.626, 0.324, 17.344]]}, "structure_after_r2SCAN": {"cell_angstrom": [10.5, 10.5, 30.0], "elements": "Si O O Si O O Si O O O O O O O O O O O Si Si O Si O O O O Si Si O O Si O O Si Si O Si O Si Si O O O O Si Si O O O O O O O Si Si O O O Si Si Si O O Si O O O Si O O O Si O O O O Hf O O O O Hf O O O O Hf O O O O O O Hf O Hf O O Hf O O O O Hf Hf Hf Hf Hf O Hf Hf Hf Hf O Hf Hf Hf O Hf O O O O Hf O Hf O O O O O O O O O O Hf O O Hf O Hf O O O O O W O W W O O O O O O W O O O O O O O O O Ce Ce O O O W W", "tags": "001001101000110110010000100110111011001001111000011011011100100101110101111211211112112222121222212212221121211121221122111221112212122211222112111111111111111111111111111111", "positions_angstrom": [[9.808, 4.388, 5.823], [6.827, 3.411, 7.617], [0.374, 5.656, 14.162], [0.954, 9.727, 6.27], [6.502, 7.398, 5.274], [4.866, 6.629, 9.703], [2.938, 4.485, 8.995], [2.878, 5.903, 8.179], [8.668, 7.524, 9.611], [0.759, 0.532, 5.285], [5.803, 4.938, 5.826], [9.678, 7.114, 7.278], [3.43, 5.54, 14.278], [5.034, 5.897, 12.235], [9.866, 4.404, 7.438], [3.104, 8.399, 8.935], [0.526, 2.477, 11.488], [4.779, 7.23, 7.112], [6.358, 0.833, 6.258], [9.576, 3.165, 11.37], [8.28, 4.0, 5.429], [10.03, 7.358, 5.715], [0.396, 3.266, 5.33], [7.738, 0.859, 7.157], [6.228, 2.552, 10.077], [0.888, 8.255, 5.589], [6.811, 3.658, 6.02], [10.116, 7.152, 10.321], [2.667, 9.846, 11.01], [4.859, 0.7, 6.974], [10.503, 4.353, 8.902], [2.866, 7.235, 11.3], [8.03, 3.845, 14.779], [3.263, 0.778, 7.409], [5.758, 3.195, 8.778], [3.272, 4.757, 10.562], [3.914, 7.117, 8.455], [10.159, 9.804, 7.292], [7.584, 5.369, 14.91], [6.037, 6.415, 6.47], [4.265, 3.652, 8.436], [1.955, 3.095, 13.582], [5.194, 0.196, 10.685], [1.526, 3.75, 8.811], [4.023, 6.127, 11.02], [0.844, 1.93, 6.135], [7.196, 6.24, 7.628], [6.655, 10.052, 5.277], [10.175, 5.834, 5.148], [3.078, 1.738, 11.581], [0.159, 5.8, 9.62], [2.39, 1.992, 6.698], [0.722, 8.304, 10.079], [3.638, 0.581, 10.572], [7.415, 8.677, 5.672], [4.774, 7.811, 13.964], [9.465, 3.505, 9.783], [3.27, 0.976, 9.01], [9.21, 0.554, 7.804], [8.287, 7.394, 8.046], [1.718, 1.971, 12.459], [6.299, 2.237, 5.414], [8.869, 8.301, 5.027], [2.3, 8.45, 10.362], [10.222, 1.77, 7.335], [6.005, 5.587, 14.7], [8.329, 2.267, 11.82], [4.799, 6.17, 13.823], [7.6, 8.695, 7.314], [8.821, 0.412, 9.366], [2.43, 9.941, 6.938], [9.734, 5.874, 13.048], [6.537, 6.22, 21.281], [8.234, 4.503, 19.737], [5.365, 9.697, 17.897], [6.395, 9.616, 24.964], [8.023, 2.349, 16.055], [0.561, 0.739, 19.018], [2.897, 9.619, 24.966], [9.989, 0.646, 21.368], [10.063, 6.032, 21.345], [9.27, 10.28, 19.621], [6.273, 3.304, 21.134], [4.641, 7.213, 22.962], [0.524, 0.518, 15.606], [9.013, 9.698, 17.708], [4.64, 3.216, 24.538], [9.893, 7.177, 24.923], [1.143, 9.938, 23.153], [2.893, 4.364, 24.975], [3.576, 6.188, 18.566], [6.391, 1.923, 24.909], [5.998, 0.643, 21.36], [2.894, 11.053, 23.432], [1.136, 1.968, 22.953], [6.395, 11.054, 23.436], [4.639, 1.963, 22.952], [9.515, 4.514, 12.233], [9.895, 11.058, 23.439], [9.895, 9.621, 24.97], [8.654, 0.936, 14.724], [4.644, 9.936, 23.147], [8.144, 1.967, 22.956], [4.645, 8.47, 24.542], [1.231, 1.59, 20.794], [8.14, 2.728, 20.914], [1.141, 3.216, 24.543], [0.932, 1.614, 17.136], [6.388, 4.364, 24.965], [1.135, 7.505, 20.786], [8.315, 7.164, 20.755], [1.178, 4.553, 20.672], [8.146, 8.47, 24.543], [9.616, 2.419, 17.105], [6.392, 5.804, 23.442], [2.892, 5.805, 23.448], [4.676, 6.254, 20.428], [2.559, 3.194, 21.276], [1.144, 8.472, 24.548], [9.891, 1.925, 24.913], [4.278, 3.422, 17.118], [4.121, 4.163, 19.633], [7.192, 3.773, 17.364], [9.893, 5.807, 23.449], [8.147, 7.216, 22.96], [1.861, 4.569, 14.878], [0.595, 7.579, 16.984], [6.004, 5.909, 18.734], [8.144, 4.69, 23.156], [8.148, 9.938, 23.15], [1.713, 3.356, 18.923], [2.894, 7.177, 24.919], [2.736, 6.046, 21.326], [2.889, 1.922, 24.904], [1.143, 4.691, 23.161], [6.397, 7.174, 24.913], [5.713, 9.798, 19.958], [9.953, 8.528, 20.586], [4.639, 4.687, 23.15], [8.142, 3.218, 24.542], [9.891, 4.367, 24.975], [4.532, 2.395, 20.918], [2.958, 0.693, 21.255], [1.139, 7.218, 22.965], [4.882, 1.336, 19.123], [8.37, 6.306, 13.843], [1.124, 0.589, 13.112], [5.689, 9.314, 14.504], [8.01, 1.314, 19.598], [3.08, 4.297, 18.002], [2.24, 7.399, 17.759], [2.993, 0.898, 17.222], [2.085, 8.467, 19.271], [3.243, 8.277, 16.7], [8.577, 6.852, 18.688], [7.988, 5.992, 16.389], [6.223, 1.529, 16.55], [10.042, 10.492, 13.976], [7.509, 8.981, 20.161], [4.686, 8.196, 20.289], [4.643, 10.426, 15.4], [9.959, 8.801, 14.533], [1.074, 6.097, 19.346], [1.824, 3.273, 16.427], [10.251, 3.207, 20.881], [9.966, 7.013, 11.916], [9.135, 10.285, 12.42], [7.38, 0.598, 11.031], [9.088, 8.092, 16.521], [7.012, 8.792, 15.527], [6.357, 10.139, 13.121], [2.257, 5.595, 16.787], [7.552, 5.271, 18.256], [4.767, 0.795, 17.346]]}, "run_times": ["melt and quench of 2 cells with the learned potential PET-MAD, 64 runs (174 atoms): 2,205 to 5,605 s each on 4 vCPUs (AMD EPYC, Intel Xeon).", "r²SCAN relaxation, 128 runs (174 atoms): 479 to 16,549 s each on 16 vCPUs (AMD EPYC, Intel Xeon).", "HSE06 single point, 4 runs (174 atoms): 662 to 1,140 s each on 16 vCPUs (AMD EPYC, Intel Xeon)."]}